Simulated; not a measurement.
{"formula": "Nb2MoRu", "space_group": "P4/mmm", "property": "Bader charges", "method": {"name": "r²SCAN, with Bader's analysis of the density", "program": "our DFT code", "known_error": "In our tests on over 100 crystals, our DFT code's and VASP's mean charges of an element differed by 0.01 e in the median, and by about 0.3 e at most, in perchlorates, where our DFT code's match a calculation with all the electrons."}, "notes": ["A Bader charge is not an oxidation state: in a salt it's usually smaller, and in an alloy it also counts how the atoms share the space.", "Our own script averages the atoms' charges, and gives any maximum of the density on a bond between two like atoms of a non-metal or metalloid to those atoms.", "Electrons between the atoms, as in an electride, count as an atom's unless the density has a maximum there."], "structure": {"cell": {"a": 3.192, "c": 6.371}, "sites": [["Nb", "2g", 0, 0, 0.2473], ["Mo", "1c", 0.5, 0.5, 0], ["Ru", "1d", 0.5, 0.5, 0.5]], "relaxed_in": "r²SCAN", "starting_structure": "a calculated one from the Open Quantum Materials Database"}, "values": {"mean_charges_e": {"Nb": 0.89, "Mo": -0.58, "Ru": -1.2}, "mean_basin_volumes_Å3": {"Nb": 14.1, "Mo": 17.6, "Ru": 19.2}}, "ground_state": {"method": "r²SCAN", "program": "our DFT code", "energy_above_hull_meV_per_atom": 14, "magnetic_order": "none"}, "notes_on_the_results": {"notes": ["The remaining notes are on the crystal's structure and ground state.", "The crystal lies 14 meV per atom above another structure of this formula, one from the Materials Project in space group Fm-3m."]}, "run_times": {"this_property": ["Our DFT code, r²SCAN single point with Bader charges (4 atoms, 3,150 k-points): 27 s on 4 vCPUs (Intel Xeon)."]}}